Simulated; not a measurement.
{"series": "Ions by the loss of F from TiF₄₋ₙClₙ, in the gas", "what_changes": "the number of F ligands that Cl replaces, n", "about": "These values are gathered from the members' own records, and the series may have further members that aren't given here. A pair of members is compared in the methods that have both. The methods disagree on it if two put it in opposite orders, each by more than any stated margin, and it's otherwise too close to tell if one is within that margin. Signs are counted likewise. A percentage is null where the mean size is within the margin. Agreement between methods doesn't show that they're right.", "quantities": [{"quantity": "the threshold at 0 K of dissociative attachment, with the electron on what is lost, in eV", "methods_and_checks": ["A threshold is the least energy that an electron has to bring for the parts at rest, with no barrier or resonance calculated, and a negative one means that the step gives out energy. Single points in PySCF, in a triple-zeta basis with diffuse functions (quadruple zeta for CCSD(T)), on ωB97X-D3(BJ) structures, with a shared spin–orbit shift and, unless the value is vertical, zero-point energy. A member may never have been made. Each ion has the lowest form that any start reached. Other isomers weren't searched for, and may lie lower. Thresholds of attachment aren't checked against measurements."], "members": [{"member": "e⁻ + TiF4 → TiF3 + F⁻", "ωB97M-V": 2.24, "PBE0-D3(BJ)": 2.37, "r²SCAN-D4": 2.73, "B2GP-PLYP-D3(BJ)": 2.35, "CCSD(T)": 2.42}, {"member": "e⁻ + TiF3Cl → TiF2Cl + F⁻", "ωB97M-V": 2.1, "PBE0-D3(BJ)": 2.25, "r²SCAN-D4": 2.62, "B2GP-PLYP-D3(BJ)": 2.25, "CCSD(T)": 2.32}, {"member": "e⁻ + TiF2Cl2 → TiFCl2 + F⁻", "ωB97M-V": 1.99, "PBE0-D3(BJ)": 2.16, "r²SCAN-D4": 2.54, "B2GP-PLYP-D3(BJ)": 2.2, "CCSD(T)": 2.26}, {"member": "e⁻ + TiFCl3 → TiCl3 + F⁻", "ωB97M-V": 1.93, "PBE0-D3(BJ)": 2.1, "r²SCAN-D4": 2.48, "B2GP-PLYP-D3(BJ)": 2.19, "CCSD(T)": 2.24}], "agreement": {"margin": 0.05, "all methods": {"on_each_member's_sign": {"agree": 4, "disagree": 0}, "on_each_pair's_order": {"agree": 4, "disagree": 0, "too_close_to_tell": 2}}, "PBE0-D3(BJ) against ωB97M-V": {"on_each_member's_sign": {"agree": 4, "disagree": 0}, "on_each_pair's_order": {"agree": 6, "disagree": 0}, "mean_difference": 0.155, "mean_absolute_difference_as_percent_of_the_mean_size": 7.5, "mean_absolute_difference_in_changes_between_members_as_percent_of_their_mean_size": 13.5}, "r²SCAN-D4 against ωB97M-V": {"on_each_member's_sign": {"agree": 4, "disagree": 0}, "on_each_pair's_order": {"agree": 6, "disagree": 0}, "mean_difference": 0.527, "mean_absolute_difference_as_percent_of_the_mean_size": 25.5, "mean_absolute_difference_in_changes_between_members_as_percent_of_their_mean_size": 20.2}, "B2GP-PLYP-D3(BJ) against ωB97M-V": {"on_each_member's_sign": {"agree": 4, "disagree": 0}, "on_each_pair's_order": {"agree": 4, "disagree": 0, "too_close_to_tell": 2}, "mean_difference": 0.182, "mean_absolute_difference_as_percent_of_the_mean_size": 8.8, "mean_absolute_difference_in_changes_between_members_as_percent_of_their_mean_size": 49.0}, "CCSD(T) against ωB97M-V": {"on_each_member's_sign": {"agree": 4, "disagree": 0}, "on_each_pair's_order": {"agree": 5, "disagree": 0, "too_close_to_tell": 1}, "mean_difference": 0.245, "mean_absolute_difference_as_percent_of_the_mean_size": 11.9, "mean_absolute_difference_in_changes_between_members_as_percent_of_their_mean_size": 42.3}}}, {"quantity": "the threshold at 0 K of dissociative ionisation, in eV", "methods_and_checks": ["A threshold is the least energy that an electron has to bring for the parts at rest, with no barrier or resonance calculated, and a negative one means that the step gives out energy. Single points in PySCF, in a triple-zeta basis with diffuse functions (quadruple zeta for CCSD(T)), on ωB97X-D3(BJ) structures, with a shared spin–orbit shift and, unless the value is vertical, zero-point energy. A member may never have been made. Each ion has the lowest form that any start reached. Other isomers weren't searched for, and may lie lower. The check that follows covers only the members that are marked as within it. On 16 measured thresholds of dissociative ionisation (of halomethanes, three hydrides and three carbonyls), ωB97M-V is off by a mean of 0.25 eV (2.1%), which passes the limit of 3% that was set beforehand, as do its trends."], "members": [{"member": "e⁻ + TiF4 → TiF3⁺ + F + 2 e⁻", "ωB97M-V": 15.04, "PBE0-D3(BJ)": 14.96, "r²SCAN-D4": 15.06, "B2GP-PLYP-D3(BJ)": 15.06, "CCSD(T)": 15.17}, {"member": "e⁻ + TiF3Cl → TiF2Cl⁺ + F + 2 e⁻", "ωB97M-V": 14.83, "PBE0-D3(BJ)": 14.72, "r²SCAN-D4": 14.83, "B2GP-PLYP-D3(BJ)": 14.8, "CCSD(T)": 14.91}, {"member": "e⁻ + TiF2Cl2 → TiFCl2⁺ + F + 2 e⁻", "ωB97M-V": 14.62, "PBE0-D3(BJ)": 14.5, "r²SCAN-D4": 14.63, "B2GP-PLYP-D3(BJ)": 14.54, "CCSD(T)": 14.66}, {"member": "e⁻ + TiFCl3 → TiCl3⁺ + F + 2 e⁻", "ωB97M-V": 14.44, "PBE0-D3(BJ)": 14.3, "r²SCAN-D4": 14.44, "B2GP-PLYP-D3(BJ)": 14.3, "CCSD(T)": 14.44}], "agreement": {"margin": 0.05, "all methods": {"on_each_member's_sign": {"agree": 4, "disagree": 0}, "on_each_pair's_order": {"agree": 6, "disagree": 0}}, "PBE0-D3(BJ) against ωB97M-V": {"on_each_member's_sign": {"agree": 4, "disagree": 0}, "on_each_pair's_order": {"agree": 6, "disagree": 0}, "mean_difference": -0.112, "mean_absolute_difference_as_percent_of_the_mean_size": 0.8, "mean_absolute_difference_in_changes_between_members_as_percent_of_their_mean_size": 9.5}, "r²SCAN-D4 against ωB97M-V": {"on_each_member's_sign": {"agree": 4, "disagree": 0}, "on_each_pair's_order": {"agree": 6, "disagree": 0}, "mean_difference": 0.0075, "mean_absolute_difference_as_percent_of_the_mean_size": 0.1, "mean_absolute_difference_in_changes_between_members_as_percent_of_their_mean_size": 3.5}, "B2GP-PLYP-D3(BJ) against ωB97M-V": {"on_each_member's_sign": {"agree": 4, "disagree": 0}, "on_each_pair's_order": {"agree": 6, "disagree": 0}, "mean_difference": -0.0575, "mean_absolute_difference_as_percent_of_the_mean_size": 0.5, "mean_absolute_difference_in_changes_between_members_as_percent_of_their_mean_size": 26.4}, "CCSD(T) against ωB97M-V": {"on_each_member's_sign": {"agree": 4, "disagree": 0}, "on_each_pair's_order": {"agree": 6, "disagree": 0}, "mean_difference": 0.0625, "mean_absolute_difference_as_percent_of_the_mean_size": 0.4, "mean_absolute_difference_in_changes_between_members_as_percent_of_their_mean_size": 21.4}}}, {"quantity": "the threshold at 0 K of dissociative attachment, with the electron on what remains, in eV", "methods_and_checks": ["A threshold is the least energy that an electron has to bring for the parts at rest, with no barrier or resonance calculated, and a negative one means that the step gives out energy. Single points in PySCF, in a triple-zeta basis with diffuse functions (quadruple zeta for CCSD(T)), on ωB97X-D3(BJ) structures, with a shared spin–orbit shift and, unless the value is vertical, zero-point energy. A member may never have been made. Each ion has the lowest form that any start reached. Other isomers weren't searched for, and may lie lower. Thresholds of attachment aren't checked against measurements."], "members": [{"member": "e⁻ + TiF4 → TiF3⁻ + F", "note": "In the reference determinant of CCSD(T), TiF3⁻ is a mixture of spins (⟨S²⟩ is 0.57, against 0.00 for a pure singlet), which makes CCSD(T) less sure.", "ωB97M-V": 4.51, "PBE0-D3(BJ)": 4.7, "r²SCAN-D4": 5.16, "B2GP-PLYP-D3(BJ)": 4.79, "CCSD(T)": 4.78}, {"member": "e⁻ + TiF3Cl → TiF2Cl⁻ + F", "note": "CCSD(T) is unsure, since its triples move it by 0.73 eV for this value. The singlet of TiF2Cl⁻ lies too close to its triplet to be sure of its spin.", "ωB97M-V": 3.98, "PBE0-D3(BJ)": 4.06, "r²SCAN-D4": 4.67, "B2GP-PLYP-D3(BJ)": 4.23, "CCSD(T)": 4.33}, {"member": "e⁻ + TiF2Cl2 → TiFCl2⁻ + F", "note": "ωB97M-V is 0.43 eV from CCSD(T) for this value, so the main value is unsure. CCSD(T) is unsure, since its triples move it by 0.82 eV for this value.", "ωB97M-V": 3.49, "PBE0-D3(BJ)": 3.63, "r²SCAN-D4": 4.26, "B2GP-PLYP-D3(BJ)": 3.83, "CCSD(T)": 3.92}, {"member": "e⁻ + TiFCl3 → TiCl3⁻ + F", "note": "ωB97M-V is 0.54 eV from CCSD(T) for this value, so the main value is unsure. CCSD(T) is unsure, since its triples move it by 0.95 eV for this value.", "ωB97M-V": 3.08, "PBE0-D3(BJ)": 3.29, "r²SCAN-D4": 3.93, "B2GP-PLYP-D3(BJ)": 3.54, "CCSD(T)": 3.63}], "agreement": {"margin": 0.05, "all methods": {"on_each_member's_sign": {"agree": 4, "disagree": 0}, "on_each_pair's_order": {"agree": 6, "disagree": 0}}, "PBE0-D3(BJ) against ωB97M-V": {"on_each_member's_sign": {"agree": 4, "disagree": 0}, "on_each_pair's_order": {"agree": 6, "disagree": 0}, "mean_difference": 0.155, "mean_absolute_difference_as_percent_of_the_mean_size": 4.1, "mean_absolute_difference_in_changes_between_members_as_percent_of_their_mean_size": 9.2}, "r²SCAN-D4 against ωB97M-V": {"on_each_member's_sign": {"agree": 4, "disagree": 0}, "on_each_pair's_order": {"agree": 6, "disagree": 0}, "mean_difference": 0.74, "mean_absolute_difference_as_percent_of_the_mean_size": 19.7, "mean_absolute_difference_in_changes_between_members_as_percent_of_their_mean_size": 14.2}, "B2GP-PLYP-D3(BJ) against ωB97M-V": {"on_each_member's_sign": {"agree": 4, "disagree": 0}, "on_each_pair's_order": {"agree": 6, "disagree": 0}, "mean_difference": 0.333, "mean_absolute_difference_as_percent_of_the_mean_size": 8.8, "mean_absolute_difference_in_changes_between_members_as_percent_of_their_mean_size": 14.4}, "CCSD(T) against ωB97M-V": {"on_each_member's_sign": {"agree": 4, "disagree": 0}, "on_each_pair's_order": {"agree": 6, "disagree": 0}, "mean_difference": 0.4, "mean_absolute_difference_as_percent_of_the_mean_size": 10.6, "mean_absolute_difference_in_changes_between_members_as_percent_of_their_mean_size": 19.2}}}]}